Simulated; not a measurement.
{"formula": "V4ZnGa3", "space_group": "Pmna", "property": "electric field gradients and quadrupole couplings", "method": {"name": "r²SCAN", "program": "dft", "known_error": "In our tests on 74 crystals, none a known magnet or with a U, 83 quadrupole couplings lay typically 10% from the measured ones, but small ones can be far off, and in four salts with nearly degenerate d orbitals Fe's Mössbauer splittings were mostly 1.6 to 3 times too large."}, "notes": ["The gradients are for atoms at rest. Vzz is the tensor's principal value of largest size. A coupling is the size of eQVzz/h, for the isotope's tabulated quadrupole moment Q (Stone, IAEA, INDC(NDS)-0833, 2021). A site's number counts its element's sites in the structure's order.", "The remaining notes are on the crystal's structure and ground state.", "r²SCAN can give a metal moments that are too large, or that the real one lacks, and can choose the wrong order."], "caution": "Some of these results are doubtful; see the notes after them.", "structure": {"cell": {"a": 7.85, "b": 5.32, "c": 5.333}, "sites": [["V", "2a", 0, 0, 0], ["V", "2c", 0.5, 0.5, 0], ["V", "4g", 0.25, 0.2609, 0.25], ["Zn", "2b", 0.5, 0, 0], ["Ga", "2d", 0, 0.5, 0], ["Ga", "4g", 0.25, 0.7593, 0.25]], "relaxed_in": "r²SCAN", "starting_structure": "a calculated one from the Alexandria database"}, "values": {"sites": {"V1": {"Vzz_1e21_V_per_m2": 3.57, "asymmetry": 0.78, "isotope": "51V", "quadrupole_coupling_size_MHz": 4.49, "highest_NQR_line_MHz": 0.901}, "V2": {"Vzz_1e21_V_per_m2": 4.41, "asymmetry": 0.73, "isotope": "51V", "quadrupole_coupling_size_MHz": 5.55, "highest_NQR_line_MHz": 1.12}, "V3": {"Vzz_1e21_V_per_m2": -0.87, "asymmetry": 0.54, "isotope": "51V", "quadrupole_coupling_size_MHz": 1.1, "highest_NQR_line_MHz": 0.228}, "Zn": {"Vzz_1e21_V_per_m2": -6.34, "asymmetry": 0.42, "isotope": "67Zn", "quadrupole_coupling_size_MHz": 18.7, "highest_NQR_line_MHz": 5.43}, "Ga1": {"Vzz_1e21_V_per_m2": -9.39, "asymmetry": 0.43, "Vzz_axis": "at 46° to its shortest bond (to V)", "isotope": "69Ga", "quadrupole_coupling_size_MHz": 38.8, "highest_NQR_line_MHz": 20.0}, "Ga2": {"Vzz_1e21_V_per_m2": 3.74, "asymmetry": 0.07, "Vzz_axis": "at 90° to its shortest bond (to V)", "isotope": "69Ga", "quadrupole_coupling_size_MHz": 15.5, "highest_NQR_line_MHz": 7.74}}}, "ground_state": {"method": "r²SCAN", "program": "dft", "energy_above_hull_meV_per_atom": 72, "magnetic_order": "ferrimagnetic"}, "notes_on_the_results": {"notes": ["By Löwdin's projections, Ga1's p orbital along the axis of Vzz holds 1.03 electrons, and the two across it 0.74 each on average; Ga2's p orbital along the axis of Vzz holds 0.90 electrons, and the two across it 0.95 each on average. These counts move charge from anions to cations, so they compare only between sites with like neighbours, and to about 0.03 electron. In our tests such counts followed large changes of a gradient, but not always those of about 10%.", "At V1, V2, V3 and Zn, a coarser mesh of k-points may change the gradient by up to a quarter, or by 0.04 × 10²¹ V/m² where it is small.", "The gradients are those of the magnetic state, whose order, uneven filling of the orbitals or slight distortion can give a site a gradient or an asymmetry that the structure's symmetry forbids. Where it makes a site's atoms differ, the largest is given. Vzz runs from +3.61 to +3.74 at Ga2, from −2.70 to +3.57 at V1 and from −6.34 to −5.88 at Zn. An NQR line leaves out the hyperfine field of that order, which would split it.", "The remaining notes are on the crystal's structure and ground state.", "In its magnetic order, a distortion shifts atoms by up to 0.04 Å, which is averaged out in the structure that is given."]}, "run_times": {"this_property": ["r²SCAN single point with electric field gradients, 2 runs (32 atoms, spin-polarised): 2.1 min (240 k-points) and 3.8 min (120 k-points) on 16 vCPUs.", "r²SCAN single point (32 atoms, 210 k-points, spin-polarised): 2.0 min on 16 vCPUs (AMD EPYC).", "Together these used 2.1 vCPU-hours."]}}